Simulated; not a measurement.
{"property": "formation energy and charge levels of a defect in a 2D semiconductor or insulator", "host": "monolayer MoSe₂ (2H)", "formula": "MoSe2", "defect": "Fe on a site of Mo beside an adatom of H", "symbol": "Fe_Mo–H_ad", "series": ["Atoms on a site of Mo, beside an adatom of H, in monolayer MoSe₂, with what is put in changing", "Monolayers with Fe on the site of a cation beside H as an adatom, with the host changing"], "method": "Plane-wave PAW DFT in our DFT code, on a free-standing monolayer that repeats only in its plane, with no symmetry and no vibrations. r²SCAN+rVV10 made 130 rough relaxations in a cell of 48 sites at one k-point, from different sites, remade bonds, random moves and net spins, and from the lowest neutral shapes among 120 relaxations in a learned potential. The search had no starts from the learned potential PET-MAD. In 3,051 other cases its starts gave a neutral form over 0.1 eV (4% of a typical gap) below the other first starts' in 1.0%, and such a form of another defect in 2.4%. That test covered only neutral states. r²SCAN+rVV10 relaxed the lowest few at each charge in the main cell of 108 sites at Γ, and HSE06, which has no dispersion here, relaxed the lowest few of those, and each charge's shape at the next. r²SCAN+rVV10 also tried HSE06's lowest. rev-vdW-DF2 relaxed only r²SCAN+rVV10's lowest, or failing that HSE06's. Each of these three functionals has its own lattice, which is held. Forces were brought under 0.025 eV/Å. The charges from −2 to +2 were tried. The screened hybrid is a single point on HSE06's structure. It is r²SCAN with a share of exact exchange that follows the sheet's calculated screening, from 6% at short range to 100% at long range. Spin–orbit coupling is only in the values that name it, which are single points with any moment along the normal. Each listed charge's lowest state in the main cell was tested by our DFT code's search for lower electronic states. A charged cell is corrected to a lone defect by our own form of the dielectric-slab correction (after Komsa and others, Phys. Rev. X 4, 031044), with r²SCAN+rVV10's static polarisabilities and the far atoms' potentials.", "lab_check_and_known_error": "This kind missed its lab check for levels, sites and ionisation energies, and passed it for the type of doping. The levels were measured by tunnelling in Mo and W dichalcogenides on substrates, while these sheets are free, and are themselves uncertain by 0.1 to 0.35 eV. With spin–orbit shifts added, HSE06's one-electron levels missed 21 measured depths by 0.30 eV on average (14% of the gap, against a mark of 10%), mostly by being shallower, and ordered 87% of clearly different pairs rightly. Its charge transition levels missed 12 by 0.29 eV (15%), the screened hybrid's by 0.27 (14%), and both ordered only 55% rightly. HSE06 had the measured type of doping in 24 of 26 cases, and the site, shape or spin in 10 of 14, some of them measured on thicker crystals, and two hosts' ionisation energies missed by 3% on average. Before doubtful measurements were set aside those were 25 of 29, 10 of 15 and, for three hosts, 6%. No formation energy was checked against a measurement. In r²SCAN+rVV10, and mostly in Mo and W dichalcogenides, a cell about twice as large moved formation energies and levels by 0.02 eV on average (under 1% of the mean energy or gap), though a shallow carrier's can move by 0.2. In that functional VASP repeated 49 formation energies to 0.02 eV on average (0.7% of their mean size), and 99 levels to under 0.01 eV (0.3% of the gap). In 59 cases from across this kind, a search with three times the starts found an HSE06 state that was over 0.1 eV lower (4% of a typical gap) at 10 of 195 charges, by up to 0.85 eV, though at none in a Mo or W dichalcogenide.", "definitions": "A defect counts as named while its guests stay near their sites and no other atom leaves its own by most of a bond. Other defects of the same atoms, such as swaps, weren't searched in full. Charge transition levels are thermodynamic, between the lowest shapes and spins found at each charge, and include the weakly screened energy of charging a sheet in vacuum. Of the band gaps, only the screened hybrid's and G₀W₀'s have that energy too, so a level just beyond another method's edge (a negative depth) can be inside a free sheet's gap. The screened hybrid's depths can be a few tenths of an eV too large, as its gap is mostly wider than G₀W₀'s and lacks spin–orbit coupling. A substrate or a dielectric would narrow the gap, and make donors and acceptors shallower. A carrier spreads over the cell if its mean weight on the outer half of the atoms is over 60% of that on all. A charge that is only such a carrier isn't counted, and a method that doesn't hold a charge has no value for its levels. A defect that is positive at mid-gap acts as a donor, and one that is negative as an acceptor, while a neutral one may still be a deep trap. There two charges are given where a level lies within 0.1 eV, and a neutral defect's spread carrier counts as given up. The screening length is 2π times the in-plane polarisability. One-electron levels are Kohn–Sham eigenvalues above that method's valence band, aligned by the far atoms with no charge correction. They're among the ten bands on either side of the last filled one, less those that spread over the cell. Without spin or spin–orbit coupling each holds two electrons. HSE06's solid reservoirs have r²SCAN+rVV10's cells, which are scaled to its own minimum unless they hold layers, chains or molecules. In a limit that is rich in one of the host's elements, the monolayer sets the other's, and no further compound is considered. A method in which the monolayer is unstable against its elements has no such limits. Heights count from the bent sheet, and nearest atoms are in Å from the defect's middle, with z along the normal. Moments are Hirshfeld's. A small v is a vacancy.", "notes": ["The functionals differ over magnetic metals, and HSE06 suits them least, so formation energies from metallic Fe are less sure, though the levels don't rest on that. In HSE06, r²SCAN+rVV10 and rev-vdW-DF2 that metal has 2.9, 2.6 and 2.1 μB, and a cohesion of 3.3, 4.9 and 5.0 eV an atom.", "Fe_Mo–H_ad(+1) has opposed moments in HSE06, which favours them, so it may be a broken-symmetry stand-in for the true spin state. Its largest moment is 2.5 μB there, and 1.7 in r²SCAN+rVV10.", "Fe_Mo–H_ad(+1) ended with other moments in rev-vdW-DF2 than it started with.", "Fe_Mo–H_ad(0) has opposed moments in HSE06, which favours them, so it may be a broken-symmetry stand-in for the true spin state. Its largest moment is 2.5 μB there, and 1.8 in r²SCAN+rVV10.", "Fe_Mo–H_ad(0) ended with other moments in rev-vdW-DF2 than it started with.", "Fe_Mo–H_ad(-2) is counted, in r²SCAN+rVV10 and the runs that start from it, with a net spin of 3 μB.", "In HSE06 the level to the charge +2 lies well inside the valence band, and isn't listed."], "host_values": {"lattice_constants_Å": {"HSE06": [3.281], "r²SCAN+rVV10": [3.304], "rev-vdW-DF2": [3.304]}, "bonds_in_HSE06_Å": {"Mo–Se": [2.51]}, "band_gap_eV": {"HSE06": 1.98, "screened hybrid": 2.44, "r²SCAN+rVV10": 1.57, "rev-vdW-DF2": 1.49, "r²SCAN+rVV10 with spin–orbit coupling": 1.46, "G₀W₀ from r²SCAN, on HSE06's structure": 2.18}, "valence_band_from_the_vacuum_eV": {"HSE06": -5.72, "screened hybrid": -5.99, "r²SCAN+rVV10": -5.58, "rev-vdW-DF2": -5.53, "r²SCAN+rVV10 with spin–orbit coupling": -5.48}, "static_screening_length_in_r²SCAN+rVV10_Å": 49.5, "carriers_trapped_by_the_perfect_sheet": {"about": "In the same cells and methods, the sheet with no defect was searched for a pair of holes or of electrons that traps itself, from joined atoms and broken bonds, and in HSE06 for a single carrier, from a few distortions. A positive depth means that they are lower trapped than in the band, and a negative one that the state is metastable. No barrier to trapping was calculated, and none of this was checked against a measurement.", "states": [{"carriers": "an electron", "structure_in_HSE06": "No bond is made or broken. The largest moment is 0.53 μB, on Mo.", "transition": "(0/-1)", "below_the_conduction_band_eV": {"HSE06": -0.29, "screened hybrid": -0.07}}]}, "formation_energy_eV_per_formula_unit": {"HSE06": -2.31, "r²SCAN+rVV10": -2.05, "rev-vdW-DF2": -1.85}}, "formation_energy_when_neutral_eV": {"from bcc Fe, H₂ gas and bcc Mo": {"HSE06": 3.47, "r²SCAN+rVV10": 3.29, "rev-vdW-DF2": 2.92}, "on the two limits": "They are lower bounds, since a guest's own compounds with the host's elements may form first, which can raise them by several eV.", "Mo-rich, with Fe from bcc Fe and H from H₂ gas": {"HSE06": 3.47, "r²SCAN+rVV10": 3.29, "rev-vdW-DF2": 2.92}, "Se-rich, with Fe from bcc Fe and H from H₂ gas": {"HSE06": 1.16, "r²SCAN+rVV10": 1.25, "rev-vdW-DF2": 1.07}}, "energy_to_part_it_into_its_two_neutral_defects_eV": {"HSE06": 1.37, "r²SCAN+rVV10": 1.37, "rev-vdW-DF2": 1.26}, "charge_with_the_Fermi_level_at_mid_gap": {"HSE06": "0", "screened hybrid": "0", "r²SCAN+rVV10": "0", "rev-vdW-DF2": "0"}, "charges_stable_within_the_gap": {"HSE06": [1, 0, -1], "screened hybrid": [1, 0, -1]}, "charge_transition_levels": [{"transition": "(+1/0)", "caution": "Some of these results are doubtful; see the notes after them.", "from_the_vacuum_eV": {"HSE06": -5.25, "screened hybrid": -5.26, "r²SCAN+rVV10": -5.29, "rev-vdW-DF2": -5.17, "r²SCAN+rVV10 with spin–orbit coupling": -5.28}, "above_the_valence_band_eV": {"HSE06": 0.48, "screened hybrid": 0.73, "r²SCAN+rVV10": 0.29, "rev-vdW-DF2": 0.36, "r²SCAN+rVV10 with spin–orbit coupling": 0.2}, "below_the_conduction_band_eV": {"HSE06": 1.5, "screened hybrid": 1.71, "r²SCAN+rVV10": 1.28, "rev-vdW-DF2": 1.13, "r²SCAN+rVV10 with spin–orbit coupling": 1.26}, "notes_on_the_results": {"caution": ["At the charge +1 the same atoms were 0.2 eV lower as another defect, in r²SCAN+rVV10's rough search, which isn't counted."]}}, {"transition": "(0/-1)", "from_the_vacuum_eV": {"HSE06": -4.48, "screened hybrid": -4.48, "r²SCAN+rVV10": -4.51, "rev-vdW-DF2": -4.39, "r²SCAN+rVV10 with spin–orbit coupling": -4.5}, "above_the_valence_band_eV": {"HSE06": 1.24, "screened hybrid": 1.5, "r²SCAN+rVV10": 1.07, "rev-vdW-DF2": 1.14, "r²SCAN+rVV10 with spin–orbit coupling": 0.98}, "below_the_conduction_band_eV": {"HSE06": 0.73, "screened hybrid": 0.93, "r²SCAN+rVV10": 0.5, "rev-vdW-DF2": 0.35, "r²SCAN+rVV10 with spin–orbit coupling": 0.48}}, {"transition": "(-1/-2)", "caution": "Some of these results are doubtful; see the notes after them.", "from_the_vacuum_eV": {"HSE06": -3.62, "screened hybrid": -3.44, "r²SCAN+rVV10": -3.33, "rev-vdW-DF2": -3.22, "r²SCAN+rVV10 with spin–orbit coupling": -3.32}, "above_the_valence_band_eV": {"HSE06": 2.11, "screened hybrid": 2.55, "r²SCAN+rVV10": 2.25, "rev-vdW-DF2": 2.32, "r²SCAN+rVV10 with spin–orbit coupling": 2.16}, "below_the_conduction_band_eV": {"HSE06": -0.13, "screened hybrid": -0.11, "r²SCAN+rVV10": -0.68, "rev-vdW-DF2": -0.82, "r²SCAN+rVV10 with spin–orbit coupling": -0.69}, "notes_on_the_results": {"caution": ["In HSE06 and the screened hybrid the perfect sheet's own level for trapped electrons is deeper than this one or within 0.2 eV of it, so in this step the defect holds them little better, if at all. At the charge -2, r²SCAN+rVV10 has another shape or spin than HSE06, and rev-vdW-DF2 starts from that. At the charge -2 the same atoms were 0.3 eV lower as another defect, in r²SCAN+rVV10's rough search, which isn't counted."]}}], "agreement_of_the_methods": "HSE06, r²SCAN+rVV10 and rev-vdW-DF2 agree on the sign of the formation energy from the elements, and span 0.55 eV, or 16% of the largest. HSE06, screened hybrid, r²SCAN+rVV10 and rev-vdW-DF2 agree on its charge at mid-gap. From the vacuum, the 4 functionals' (+1/0) levels span 0.12 eV, or 6% of HSE06's gap. From the vacuum, the 4 functionals' (0/-1) levels span 0.12 eV, or 6% of HSE06's gap. From the vacuum, the 4 functionals' (-1/-2) levels span 0.40 eV, or 20% of HSE06's gap.", "states": [{"charge": 1, "method": "HSE06", "net_spin_μB": 0, "structure": "One Fe lies 0.20 Å along the normal and 0.34 Å sideways from a site of Mo, with 5 Se at 2.37 (×2), 2.42 (×2) and 2.46 Å and 4 Mo at 3.05 (×2) and 3.34 (×2) Å. From it, that site's other neighbours are 1 Se at 3.15 Å. One H lies 1.21 Å beyond the sheet's outer plane of atoms, leaning from its nearest atom, with 1 Se at 1.48 Å. The Fe and the H are 4.63 Å apart.", "largest_moments_μB": ["Fe 2.49", "Mo -0.42", "Mo -0.42", "Mo -0.32", "Mo -0.32", "Mo -0.29", "Mo -0.29"], "Bader_charges_e": ["Fe +0.75", "H -0.07"], "one_electron_levels_in_the_gap_eV": {"HSE06": ["1.11: up, empty, 63% on Mo, 33% on Se", "1.19: up, empty, 61% on Mo, 34% on Se, 5% on Fe", "1.29: up, empty, 57% on Mo, 35% on Se, 8% on Fe", "1.57: up, empty, 65% on Se, 25% on Fe, 10% on Mo", "1.65: down, empty, 73% on Mo, 22% on Se", "1.84: down, empty, 57% on Mo, 33% on Se, 9% on Fe"], "r²SCAN+rVV10 with spin–orbit coupling": ["0.61: empty", "0.66: empty", "0.97: empty", "1.15: empty", "1.21: empty", "1.27: empty", "1.35: empty", "1.45: empty"]}, "charge_correction_eV": 0.73, "nearest_atoms": ["Fe 0.00 -1.71 -0.19", "H 0.00 1.71 2.93", "Se 0.00 0.65 1.90", "Se 0.00 0.44 -1.38", "Se -1.71 -2.36 -1.71", "Se 1.70 -2.35 -1.71", "Se 1.59 -2.31 1.54", "Se -1.59 -2.31 1.54", "Se 1.67 3.45 1.74", "Se -1.68 3.45 1.74", "Mo -1.68 -4.25 -0.06", "Mo 1.68 -4.25 -0.06", "Mo 1.67 1.55 0.13", "Mo -1.67 1.54 0.13", "Mo 3.32 -1.37 0.00", "Mo -3.32 -1.37 0.00", "Se 3.32 0.51 1.70", "Se -3.32 0.51 1.70", "Se 0.00 -5.18 -1.70", "Se 0.00 -5.16 1.59", "Mo 0.00 4.33 0.07"]}, {"charge": 0, "method": "HSE06", "net_spin_μB": 1, "structure": "One Fe lies 0.20 Å along the normal and 0.39 Å sideways from a site of Mo, with 5 Se at 2.37 (×2), 2.41 (×2) and 2.46 Å and 3 Mo at 3.01, 3.05 and 3.29 Å. From it, that site's other neighbours are 1 Se at 3.13 Å. One H lies 1.18 Å beyond the sheet's outer plane of atoms, leaning from its nearest atom, with 1 Se at 1.48 Å. The Fe and the H are 4.61 Å apart.", "largest_moments_μB": ["Fe 2.48", "Mo -0.38", "Mo -0.32", "Mo -0.32", "Mo -0.26", "Mo 0.20", "Se -0.10"], "Bader_charges_e": ["Fe +0.76", "H -0.09"], "one_electron_levels_in_the_gap_eV": {"HSE06": ["0.46: up, filled, 62% on Mo, 34% on Se", "1.26: up, empty, 64% on Mo, 32% on Se, 5% on Fe", "1.45: up, empty, 52% on Mo, 39% on Se, 9% on Fe", "1.75: up, empty, 63% on Se, 26% on Fe, 11% on Mo", "0.27: down, filled, 64% on Mo, 29% on Se, 7% on Fe", "1.78: down, empty, 72% on Mo, 24% on Se"], "r²SCAN+rVV10 with spin–orbit coupling": ["0.10: filled", "0.20: filled", "0.40: filled", "0.77: empty", "1.15: empty", "1.30: empty", "1.37: empty"]}, "nearest_atoms": ["Fe -0.04 -1.71 -0.19", "H 0.04 1.71 2.90", "Se 0.06 0.65 1.86", "Se 0.05 0.44 -1.37", "Se 1.58 -2.24 1.52", "Se 1.71 -2.27 -1.68", "Se -1.72 -2.35 -1.73", "Se -1.60 -2.30 1.54", "Se -1.63 3.47 1.72", "Se 1.71 3.48 1.73", "Mo -1.69 -4.22 -0.08", "Mo 1.72 -4.20 -0.06", "Mo -1.62 1.56 0.11", "Mo 1.75 1.56 0.13", "Mo -3.31 -1.34 -0.01", "Mo 3.36 -1.26 0.01", "Se 3.38 0.56 1.72", "Se -3.28 0.53 1.69", "Se 0.03 -5.13 -1.70", "Se 0.02 -5.10 1.57", "Mo 0.03 4.36 0.06"]}, {"charge": -1, "method": "HSE06", "net_spin_μB": 2, "structure": "One Fe lies 0.20 Å along the normal and 0.44 Å sideways from a site of Mo, with 5 Se at 2.35 (×2), 2.39 (×2) and 2.46 Å and 4 Mo at 2.99 (×2) and 3.39 (×2) Å. From it, that site's other neighbours are 1 Se at 3.14 Å. One H lies 1.17 Å beyond the sheet's outer plane of atoms, leaning from its nearest atom, with 1 Se at 1.49 Å. The Fe and the H are 4.62 Å apart.", "largest_moments_μB": ["Fe 2.47", "Mo 0.29", "Mo 0.29", "Mo -0.25", "Mo -0.25", "Mo -0.17", "Mo -0.17"], "Bader_charges_e": ["Fe +0.77", "H -0.11"], "one_electron_levels_in_the_gap_eV": {"HSE06": ["0.47: up, filled, 63% on Mo, 34% on Se", "0.67: up, filled, 61% on Mo, 34% on Se, 5% on Fe", "1.57: up, empty, 50% on Mo, 40% on Se, 10% on Fe", "1.94: up, empty, 60% on Se, 26% on Fe, 14% on Mo", "0.35: down, filled, 59% on Mo, 31% on Se, 10% on Fe", "0.38: down, filled, 66% on Mo, 28% on Se, 6% on Fe"], "r²SCAN+rVV10 with spin–orbit coupling": ["0.19: filled", "0.31: filled", "0.36: filled", "0.49: filled", "0.61: filled", "1.29: empty"]}, "charge_correction_eV": 0.7, "nearest_atoms": ["Fe 0.00 -1.72 -0.20", "H 0.00 1.72 2.88", "Se 0.00 0.67 1.84", "Se 0.00 0.45 -1.36", "Se 1.73 -2.26 -1.70", "Se -1.73 -2.26 -1.70", "Se -1.59 -2.22 1.52", "Se 1.59 -2.22 1.52", "Se -1.67 3.51 1.73", "Se 1.67 3.51 1.73", "Mo 1.72 -4.16 -0.07", "Mo -1.72 -4.16 -0.07", "Mo -1.70 1.61 0.12", "Mo 1.70 1.61 0.12", "Mo 3.35 -1.24 0.00", "Mo -3.35 -1.24 0.00", "Se 0.00 -5.07 -1.70", "Se 3.33 0.60 1.70", "Se -3.34 0.60 1.71", "Se 0.00 -5.04 1.56"]}, {"charge": -2, "method": "HSE06", "net_spin_μB": 5, "structure": "One Fe lies 0.14 Å along the normal and 0.30 Å sideways from a site of Mo, with 6 Se at 2.47 (×2), 2.50 (×3) and 2.94 Å and 4 Mo at 3.10 (×2) and 3.37 (×2) Å. One H lies 1.18 Å beyond the sheet's outer plane of atoms, leaning from its nearest atom, with 1 Se at 1.49 Å. The Fe and the H are 4.42 Å apart.", "largest_moments_μB": ["Fe 3.65", "Mo 0.34", "Mo 0.34", "Mo -0.19", "Mo -0.18", "Se 0.15", "Se 0.15"], "Bader_charges_e": ["Fe +1.05", "H -0.10"], "one_electron_levels_in_the_gap_eV": {"HSE06": ["0.52: up, filled, 50% on Mo, 45% on Se, 5% on Fe", "0.64: up, filled, 68% on Se, 22% on Mo, 10% on Fe", "0.68: up, filled, 65% on Mo, 31% on Se", "0.91: up, filled, 50% on Mo, 44% on Se, 6% on Fe", "0.43: down, filled, 55% on Mo, 31% on Se, 14% on Fe", "0.56: down, filled, 59% on Mo, 31% on Se, 10% on Fe"], "r²SCAN+rVV10 with spin–orbit coupling": ["0.44: filled", "0.52: filled", "0.67: filled", "0.73 (×2): filled", "1.11: filled"]}, "charge_correction_eV": 2.87, "nearest_atoms": ["Fe 0.00 -1.62 -0.14", "H 0.00 1.62 2.87", "Se 0.00 0.65 1.74", "Se 0.00 0.53 -1.44", "Se 1.76 -2.31 -1.73", "Se -1.76 -2.31 -1.73", "Se 1.67 -2.29 1.60", "Se -1.67 -2.29 1.60", "Se -1.67 3.50 1.72", "Se 1.66 3.50 1.72", "Mo 1.70 -4.21 -0.05", "Mo -1.70 -4.21 -0.05", "Mo -1.70 1.62 0.09", "Mo 1.70 1.62 0.09", "Mo 3.35 -1.31 -0.01", "Mo -3.35 -1.32 -0.01", "Se 3.31 0.56 1.68", "Se -3.31 0.56 1.68", "Se 0.00 -5.10 -1.68", "Se 0.00 -5.09 1.59"]}], "lowest_neutral_shapes_of_the_search": [{"method": "r²SCAN+rVV10, roughly, in the small cell", "above_the_lowest_eV": 0.0, "net_spin_μB": 1, "structure": "One Fe lies 0.21 Å along the normal and 0.39 Å sideways from a site of Mo, with 5 Se at 2.35 (×2), 2.38 and 2.41 (×2) Å and 3 Mo at 2.99, 3.05 and 3.28 Å. From it, that site's other neighbours are 1 Se at 3.17 Å. One H lies 1.19 Å beyond the sheet's outer plane of atoms, leaning from its nearest atom, with 1 Se at 1.49 Å. The Fe and the H are 4.66 Å apart."}, {"method": "r²SCAN+rVV10, roughly, in the small cell", "above_the_lowest_eV": 0.24, "net_spin_μB": 3, "structure": "One Fe lies 0.15 Å along the normal and 0.38 Å sideways from a site of Mo, with 5 Se at 2.37 (×2), 2.42 (×2) and 2.44 Å and 4 Mo at 3.04 (×2) and 3.36 (×2) Å. From it, that site's other neighbours are 1 Se at 3.35 Å. One H lies 1.71 Å along the normal and 0.76 Å sideways from a site of Mo, with 1 Se at 1.49 Å. The Fe and the H are 2.19 Å apart."}], "run_times": ["r²SCAN+rVV10 single point in our DFT code (48 atoms): 16 s on 4 vCPUs (AMD EPYC).", "r²SCAN+rVV10 rough relaxations of the search, up to eight in turn, in our DFT code, 23 runs (49 atoms): 95 to 1,927 s each on 4 vCPUs (AMD EPYC, AMD EPYC 9755, Intel Xeon).", "relaxations with a learned potential, and not DFT (49 atoms): 12 s on one shared H100.", "r²SCAN+rVV10 single point in our DFT code, 7 runs (108 to 109 atoms): 47 to 294 s each on 16 vCPUs (AMD EPYC, AMD EPYC 9755, Intel Xeon 6975P-C).", "r²SCAN+rVV10 relaxation in our DFT code, 25 runs (109 atoms): 158 to 551 s each on 16 vCPUs (AMD EPYC 9755, Intel Xeon 6975P-C, Intel Xeon Platinum 8488C).", "HSE06 single point in our DFT code (108 atoms): 20 s on one H200.", "HSE06 relaxation in our DFT code, 29 runs (109 atoms): 16 to 56 s each on one H100.", "HSE06 search for a lower electronic state in our DFT code, 6 runs (109 atoms): 74 to 97 s each on one H100.", "r²SCAN+rVV10 search for a lower electronic state in our DFT code, 7 runs (109 atoms): 711 to 2,918 s each on 16 vCPUs (AMD EPYC 9755, Intel Xeon 6975P-C, Intel Xeon Platinum 8488C).", "screened hybrid single point in our DFT code (108 atoms): 43 s on one H200.", "screened hybrid single point with a search for a lower electronic state in our DFT code, 5 runs (109 atoms): 142 to 179 s each on one H100.", "rev-vdW-DF2 single point in our DFT code (108 atoms): 37 s on 16 vCPUs (AMD EPYC).", "rev-vdW-DF2 relaxation with a search for a lower electronic state in our DFT code, 5 runs (109 atoms): 406 to 669 s each on 16 vCPUs (AMD EPYC 9755, Intel Xeon 6975P-C).", "r²SCAN+rVV10 spin–orbit single point in our DFT code (108 atoms): 20 s on one H200.", "r²SCAN+rVV10 spin–orbit single point with a search for a lower electronic state in our DFT code, 5 runs (109 atoms): 53 to 68 s each on one H100."]}